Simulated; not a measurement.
{"material": "ZnSe/Al₀.₄₃₇₅Ga₀.₅₆₂₅As on GaAs(110)", "family": "junctions between semiconductors of different families", "design": {"substrate": "GaAs", "face": "110", "first": "ZnSe", "second": "Al0.4375Ga0.5625As"}, "junction": "ZnSe/Al₀.₄₃₇₅Ga₀.₅₆₂₅As on GaAs(110)", "substrate": "GaAs", "face": "110", "method": "VASP. Each layer is strained to the substrate's lattice and relaxed in r²SCAN+rVV10. Its band edges are HSE06's, plus the shift that spin–orbit coupling gives the valence edge in r²SCAN. A superlattice of the two, relaxed in r²SCAN, lines them up. An alloy's conduction edge is the centre of its lowest unfolded valley. Its valence edge comes from the centre of its cell's three top levels, split again by the standard three-band formula, with its parents' calculated splitting under this strain and the cell's own strength of spin–orbit coupling.", "check_against_measurements": {"summary": "Against 14 measured junctions between families, the barrier for holes missed by 0.38 eV on average and by up to 0.75. Ten have germanium or its tin alloy as one side, six of them from one laboratory, and all ten steps came out too large in size. Only two join a III–V to a II–VI, and both came out about 0.2 eV too small. The other two, with silicon and copper chloride, came out 0.6 eV too small, and silicon-rich layers were left out of these rules after that was seen. Ten were measured on (001), where the offset depends on the interface's make-up, and all were calculated on (110). Barriers for electrons missed by 0.34 on average, their changes were no better than predicting none, and the gaps weren't scored.", "properties": {"barrier for holes": {"bar": "missed, with values 0.38 eV off on average against a bar of 0.34, though its error in a change is 0.17 where predicting no change has 0.49", "least_change_taken_as_resolved": "0.65 eV"}}, "failed": {"barrier for electrons": "an error in a change of 0.34 eV, against a bar of 0.17 and 0.33 for predicting no change"}}, "limits": "The atoms are at rest and the interfaces abrupt. Each layer is taken as coherent and uniform, whether or not it could be grown so. This method's gaps are mostly too small, by up to about 0.3 eV in cubic III–V compounds, 0.5 in cubic II–VI ones and 0.9 in ZnO, so it can close a narrow gap that is really open. Real interfaces between families mix and dope each other, which is left out. Against the centre of the top levels in cells of 256 atoms, in r²SCAN without spin–orbit coupling, an alloy's valence edge was mostly within 0.04 eV, but up to 0.12 too low in alloys of very unlike anions, whose highest, partly localised level lay up to 0.18 above it. The small cell also mixes the valleys, so the conduction edge can lie 0.3 eV above the cell's lowest level, and is then uncertain by about 0.1.", "definition": "A barrier is the step in energy that a carrier meets in passing from the first layer into the second, as the mean of the superlattice's two interfaces. For electrons it is the second layer's conduction edge less the first's, and for holes the first layer's valence edge less the second's.", "barriers_eV": {"HSE06": {"electrons": 0.381, "holes": -0.798}, "HSE06 with spin–orbit coupling": {"electrons": 0.381, "holes": -0.777}}, "alignment_as_calculated": "of type II, with electrons in the first layer and holes in the second, whose edges lie 1.54 eV apart, though its smaller barrier is near enough to zero for the method's error to change the type", "first_layer": {"material": "ZnSe", "cell": "four atoms", "unstrained_a_by_Vegards_law_A": 5.647, "mean_strain_in_plane_percent": 0.07, "strain_along_growth_axis_percent": -0.04, "mean_tensile_stress_in_plane_GPa": 0.1, "mean_bond_lengths_A": {"Zn–Se": 2.446}, "band_gap_eV": {"HSE06": 2.44, "HSE06 with spin–orbit coupling": 2.318}, "HSE06_valleys_above_conduction_edge_eV": {"Γ": [-0.0], "L": [1.22, 1.22, 1.23, 1.23], "X": [1.39, 1.39, 1.39], "Δ": [1.51, 1.51, 1.51]}, "r2SCAN_splitting_of_top_two_valence_bands_eV": 0.003, "structure_before_relaxing": {"cell_A": [[3.996, 0.0, 0.0], [0.0, 5.651, 0.0], [0.0, 0.0, 3.991]], "symbols": ["Zn", "Se", "Zn", "Se"], "positions_A": [[0.0, 0.0, 0.998], [0.0, 1.413, 2.994], [1.998, 2.826, 2.994], [1.998, 4.238, 0.998]]}, "structure_after_relaxing": {"cell_A": [[3.996, 0.0, 0.0], [0.0, 5.651, 0.0], [0.0, 0.0, 3.991]], "symbols": ["Zn", "Se", "Zn", "Se"], "positions_A": [[0.0, 0.0, 0.998], [0.0, 1.413, 2.994], [1.998, 2.826, 2.994], [1.998, 4.238, 0.998]]}}, "second_layer": {"material": "Al0.4375Ga0.5625As", "cell": "one special quasirandom structure of 32 atoms", "unstrained_a_by_Vegards_law_A": 5.657, "mean_strain_in_plane_percent": -0.11, "strain_along_growth_axis_percent": 0.04, "mean_tensile_stress_in_plane_GPa": -0.2, "mean_bond_lengths_A": {"Al–As": 2.448, "Ga–As": 2.448}, "band_gap_eV": {"HSE06": 2.023, "HSE06 with spin–orbit coupling": 1.921}, "HSE06_valleys_above_conduction_edge_eV": {"Γ": [0.0], "X": [0.03, 0.03, 0.02], "Δ": [0.09, 0.09, 0.08], "L": [0.17, 0.17, 0.17, 0.17]}, "splitting_of_top_two_valence_bands_from_its_parents_under_this_strain_eV": 0.009, "small_cells_own_highest_level_above_the_valence_edge_eV": -0.001, "structure_before_relaxing": {"cell_A": [[7.992, 0.0, 0.0], [0.0, 11.302, 0.0], [0.0, 0.0, 8.005]], "symbols": ["Al", "As", "Al", "As", "Ga", "As", "Ga", "As", "Al", "As", "Al", "As", "Ga", "As", "Al", "As", "Al", "As", "Ga", "As", "Ga", "As", "Ga", "As", "Ga", "As", "Al", "As", "Ga", "As", "Ga", "As"], "positions_A": [[0.0, 0.0, 1.001], [0.0, 1.413, 3.002], [1.998, 2.826, 3.002], [1.998, 4.238, 1.001], [0.0, 0.0, 5.003], [0.0, 1.413, 7.005], [1.998, 2.826, 7.005], [1.998, 4.238, 5.003], [0.0, 5.651, 1.001], [0.0, 7.064, 3.002], [1.998, 8.476, 3.002], [1.998, 9.889, 1.001], [0.0, 5.651, 5.003], [0.0, 7.064, 7.005], [1.998, 8.476, 7.005], [1.998, 9.889, 5.003], [3.996, 0.0, 1.001], [3.996, 1.413, 3.002], [5.994, 2.826, 3.002], [5.994, 4.238, 1.001], [3.996, 0.0, 5.003], [3.996, 1.413, 7.005], [5.994, 2.826, 7.005], [5.994, 4.238, 5.003], [3.996, 5.651, 1.001], [3.996, 7.064, 3.002], [5.994, 8.476, 3.002], [5.994, 9.889, 1.001], [3.996, 5.651, 5.003], [3.996, 7.064, 7.005], [5.994, 8.476, 7.005], [5.994, 9.889, 5.003]]}, "structure_after_relaxing": {"cell_A": [[7.992, 0.0, 0.0], [0.0, 11.302, 0.0], [0.0, 0.0, 8.003]], "symbols": ["Al", "As", "Al", "As", "Ga", "As", "Ga", "As", "Al", "As", "Al", "As", "Ga", "As", "Al", "As", "Al", "As", "Ga", "As", "Ga", "As", "Ga", "As", "Ga", "As", "Al", "As", "Ga", "As", "Ga", "As"], "positions_A": [[-0.002, -0.001, 1.0], [0.001, 1.414, 3.0], [2.0, 2.827, 3.003], [1.996, 4.237, 1.001], [-0.002, 0.004, 5.004], [-0.0, 1.415, 7.005], [1.999, 2.829, 7.0], [1.998, 4.239, 5.002], [-0.0, 5.651, 0.999], [0.001, 7.062, 3.001], [1.997, 8.476, 3.002], [1.998, 9.889, 1.001], [-0.001, 5.65, 5.004], [0.001, 7.064, 7.003], [1.997, 8.48, 7.002], [1.999, 9.89, 5.002], [3.997, -0.001, 1.0], [3.995, 1.412, 3.001], [5.992, 2.825, 3.004], [5.996, 4.236, 1.0], [3.997, 0.005, 5.004], [3.996, 1.413, 7.004], [5.992, 2.827, 7.0], [5.994, 4.238, 5.002], [3.998, 5.647, 0.999], [3.996, 7.063, 3.002], [5.995, 8.473, 3.001], [5.994, 9.888, 1.001], [3.997, 5.649, 5.004], [3.994, 7.064, 7.002], [5.993, 8.475, 7.001], [5.993, 9.888, 5.001]]}}, "superlattice_before_relaxing": {"cell_A": [[7.992, 0.0, 0.0], [0.0, 11.302, 0.0], [0.0, 0.0, 31.972]], "symbols": ["Zn", "Se", "Zn", "Se", "Zn", "Se", "Zn", "Se", "Zn", "Se", "Zn", "Se", "Zn", "Se", "Zn", "Se", "Zn", "Se", "Zn", "Se", "Zn", "Se", "Zn", "Se", "Zn", "Se", "Zn", "Se", "Zn", "Se", "Zn", "Se", "Zn", "Se", "Zn", "Se", "Zn", "Se", "Zn", "Se", "Zn", "Se", "Zn", "Se", "Zn", "Se", "Zn", "Se", "Zn", "Se", "Zn", "Se", "Zn", "Se", "Zn", "Se", "Zn", "Se", "Zn", "Se", "Zn", "Se", "Zn", "Se", "Al", "As", "Al", "As", "Ga", "As", "Ga", "As", "Al", "As", "Al", "As", "Ga", "As", "Al", "As", "Al", "As", "Ga", "As", "Ga", "As", "Ga", "As", "Ga", "As", "Al", "As", "Ga", "As", "Ga", "As", "Al", "As", "Al", "As", "Ga", "As", "Ga", "As", "Al", "As", "Al", "As", "Ga", "As", "Al", "As", "Al", "As", "Ga", "As", "Ga", "As", "Ga", "As", "Ga", "As", "Al", "As", "Ga", "As", "Ga", "As"], "positions_A": [[0.0, 0.0, 0.998], [0.0, 1.413, 2.994], [1.998, 2.826, 2.994], [1.998, 4.238, 0.998], [0.0, 0.0, 4.989], [0.0, 1.413, 6.985], [1.998, 2.826, 6.985], [1.998, 4.238, 4.989], [0.0, 0.0, 8.981], [0.0, 1.413, 10.976], [1.998, 2.826, 10.976], [1.998, 4.238, 8.981], [0.0, 0.0, 12.972], [0.0, 1.413, 14.968], [1.998, 2.826, 14.968], [1.998, 4.238, 12.972], [0.0, 5.651, 0.998], [0.0, 7.064, 2.994], [1.998, 8.476, 2.994], [1.998, 9.889, 0.998], [0.0, 5.651, 4.989], [0.0, 7.064, 6.985], [1.998, 8.476, 6.985], [1.998, 9.889, 4.989], [0.0, 5.651, 8.981], [0.0, 7.064, 10.976], [1.998, 8.476, 10.976], [1.998, 9.889, 8.981], [0.0, 5.651, 12.972], [0.0, 7.064, 14.968], [1.998, 8.476, 14.968], [1.998, 9.889, 12.972], [3.996, 0.0, 0.998], [3.996, 1.413, 2.994], [5.994, 2.826, 2.994], [5.994, 4.238, 0.998], [3.996, 0.0, 4.989], [3.996, 1.413, 6.985], [5.994, 2.826, 6.985], [5.994, 4.238, 4.989], [3.996, 0.0, 8.981], [3.996, 1.413, 10.976], [5.994, 2.826, 10.976], [5.994, 4.238, 8.981], [3.996, 0.0, 12.972], [3.996, 1.413, 14.968], [5.994, 2.826, 14.968], [5.994, 4.238, 12.972], [3.996, 5.651, 0.998], [3.996, 7.064, 2.994], [5.994, 8.476, 2.994], [5.994, 9.889, 0.998], [3.996, 5.651, 4.989], [3.996, 7.064, 6.985], [5.994, 8.476, 6.985], [5.994, 9.889, 4.989], [3.996, 5.651, 8.981], [3.996, 7.064, 10.976], [5.994, 8.476, 10.976], [5.994, 9.889, 8.981], [3.996, 5.651, 12.972], [3.996, 7.064, 14.968], [5.994, 8.476, 14.968], [5.994, 9.889, 12.972], [7.99, 11.301, 16.966], [0.001, 1.414, 18.965], [2.0, 2.827, 18.969], [1.996, 4.237, 16.966], [7.99, 0.004, 20.969], [7.992, 1.415, 22.97], [1.999, 2.829, 22.965], [1.998, 4.239, 20.967], [7.991, 5.651, 16.965], [0.001, 7.062, 18.966], [1.997, 8.476, 18.967], [1.998, 9.889, 16.966], [7.991, 5.65, 20.969], [0.001, 7.064, 22.969], [1.997, 8.48, 22.968], [1.999, 9.89, 20.967], [3.997, 11.301, 16.966], [3.995, 1.412, 18.966], [5.992, 2.825, 18.969], [5.996, 4.236, 16.965], [3.997, 0.005, 20.969], [3.996, 1.413, 22.97], [5.992, 2.827, 22.965], [5.994, 4.238, 20.967], [3.998, 5.647, 16.964], [3.996, 7.063, 18.968], [5.995, 8.473, 18.966], [5.994, 9.888, 16.966], [3.997, 5.649, 20.969], [3.994, 7.064, 22.967], [5.993, 8.475, 22.966], [5.993, 9.888, 20.966], [7.99, 11.301, 24.969], [0.001, 1.414, 26.968], [2.0, 2.827, 26.972], [1.996, 4.237, 24.969], [7.99, 0.004, 28.972], [7.992, 1.415, 30.974], [1.999, 2.829, 30.968], [1.998, 4.239, 28.97], [7.991, 5.651, 24.968], [0.001, 7.062, 26.97], [1.997, 8.476, 26.97], [1.998, 9.889, 24.97], [7.991, 5.65, 28.973], [0.001, 7.064, 30.972], [1.997, 8.48, 30.971], [1.999, 9.89, 28.97], [3.997, 11.301, 24.969], [3.995, 1.412, 26.969], [5.992, 2.825, 26.972], [5.996, 4.236, 24.969], [3.997, 0.005, 28.973], [3.996, 1.413, 30.973], [5.992, 2.827, 30.969], [5.994, 4.238, 28.971], [3.998, 5.647, 24.968], [3.996, 7.063, 26.971], [5.995, 8.473, 26.969], [5.994, 9.888, 24.969], [3.997, 5.649, 28.972], [3.994, 7.064, 30.97], [5.993, 8.475, 30.969], [5.993, 9.888, 28.969]]}, "superlattice_after_relaxing": {"cell_A": [[7.992, 0.0, 0.0], [0.0, 11.302, 0.0], [0.0, 0.0, 31.972]], "symbols": ["Zn", "Se", "Zn", "Se", "Zn", "Se", "Zn", "Se", "Zn", "Se", "Zn", "Se", "Zn", "Se", "Zn", "Se", "Zn", "Se", "Zn", "Se", "Zn", "Se", "Zn", "Se", "Zn", "Se", "Zn", "Se", "Zn", "Se", "Zn", "Se", "Zn", "Se", "Zn", "Se", "Zn", "Se", "Zn", "Se", "Zn", "Se", "Zn", "Se", "Zn", "Se", "Zn", "Se", "Zn", "Se", "Zn", "Se", "Zn", "Se", "Zn", "Se", "Zn", "Se", "Zn", "Se", "Zn", "Se", "Zn", "Se", "Al", "As", "Al", "As", "Ga", "As", "Ga", "As", "Al", "As", "Al", "As", "Ga", "As", "Al", "As", "Al", "As", "Ga", "As", "Ga", "As", "Ga", "As", "Ga", "As", "Al", "As", "Ga", "As", "Ga", "As", "Al", "As", "Al", "As", "Ga", "As", "Ga", "As", "Al", "As", "Al", "As", "Ga", "As", "Al", "As", "Al", "As", "Ga", "As", "Ga", "As", "Ga", "As", "Ga", "As", "Al", "As", "Ga", "As", "Ga", "As"], "positions_A": [[-0.014, 0.003, 0.936], [0.0, 1.332, 3.001], [1.999, 2.743, 2.987], [1.998, 4.192, 0.999], [0.0, -0.076, 4.996], [0.001, 1.336, 6.994], [1.999, 2.75, 6.985], [1.999, 4.161, 4.985], [0.001, -0.076, 8.991], [-0.0, 1.335, 10.991], [1.998, 2.748, 10.979], [1.999, 4.161, 8.984], [-0.001, -0.093, 12.977], [-0.002, 1.369, 14.966], [2.0, 2.839, 15.044], [1.999, 4.157, 12.973], [-0.004, 5.648, 0.931], [-0.001, 6.981, 3.0], [1.999, 8.382, 2.999], [1.998, 9.846, 1.006], [0.001, 5.575, 4.996], [0.001, 6.986, 6.995], [1.999, 8.4, 6.986], [1.999, 9.812, 4.985], [0.001, 5.574, 8.991], [0.0, 6.986, 10.992], [1.999, 8.398, 10.979], [1.998, 9.812, 8.984], [-0.0, 5.561, 12.98], [-0.001, 7.023, 14.968], [2.011, 8.483, 15.048], [1.997, 9.804, 12.974], [4.011, 0.003, 0.936], [3.997, 1.333, 3.001], [5.994, 2.742, 2.99], [5.994, 4.187, 0.999], [3.998, -0.076, 4.996], [3.997, 1.336, 6.994], [5.995, 2.749, 6.985], [5.995, 4.161, 4.986], [3.997, -0.077, 8.99], [3.996, 1.335, 10.99], [5.994, 2.748, 10.98], [5.994, 4.161, 8.984], [3.995, -0.093, 12.974], [3.994, 1.365, 14.966], [5.987, 2.837, 15.043], [5.991, 4.157, 12.973], [4.001, 5.648, 0.931], [3.998, 6.981, 3.0], [5.995, 8.391, 2.993], [5.994, 9.834, 0.999], [3.997, 5.575, 4.996], [3.997, 6.986, 6.994], [5.995, 8.4, 6.986], [5.995, 9.812, 4.987], [3.996, 5.574, 8.991], [3.996, 6.986, 10.99], [5.993, 8.398, 10.979], [5.995, 9.812, 8.984], [3.995, 5.569, 12.986], [3.995, 7.012, 14.974], [5.978, 8.482, 15.046], [5.993, 9.805, 12.973], [7.989, 11.32, 16.998], [0.001, 1.49, 18.952], [1.996, 2.906, 18.975], [1.986, 4.281, 16.967], [7.99, 0.081, 20.958], [7.992, 1.489, 22.96], [1.999, 2.906, 22.963], [1.998, 4.316, 20.97], [7.992, 5.683, 17.004], [0.0, 7.149, 18.957], [1.995, 8.564, 18.967], [1.998, 9.942, 16.962], [7.991, 5.73, 20.96], [0.001, 7.142, 22.961], [1.996, 8.56, 22.97], [2.0, 9.965, 20.972], [3.997, 11.321, 17.002], [3.994, 1.494, 18.953], [5.995, 2.906, 18.974], [6.005, 4.281, 16.962], [3.997, 0.083, 20.957], [3.995, 1.489, 22.96], [5.992, 2.903, 22.963], [5.994, 4.316, 20.971], [3.996, 5.641, 17.05], [3.995, 7.153, 18.968], [5.996, 8.56, 18.965], [5.992, 9.939, 16.96], [3.997, 5.728, 20.965], [3.993, 7.144, 22.961], [5.993, 8.553, 22.963], [5.992, 9.965, 20.968], [7.99, 11.375, 24.956], [0.001, 1.488, 26.952], [2.0, 2.9, 26.967], [1.995, 4.312, 24.968], [7.992, 0.083, 28.958], [7.991, 1.444, 30.979], [1.998, 2.826, 30.895], [1.998, 4.317, 28.965], [7.991, 5.727, 24.957], [0.001, 7.137, 26.956], [1.997, 8.55, 26.973], [1.998, 9.965, 24.973], [7.993, 5.737, 28.967], [0.012, 7.103, 30.984], [1.998, 8.509, 30.938], [1.998, 9.964, 28.975], [3.998, 11.374, 24.957], [3.995, 1.486, 26.954], [5.992, 2.9, 26.966], [5.996, 4.313, 24.965], [3.996, 0.083, 28.96], [3.997, 1.445, 30.979], [5.994, 2.826, 30.89], [5.994, 4.323, 28.964], [3.997, 5.722, 24.956], [3.995, 7.138, 26.957], [5.994, 8.545, 26.965], [5.994, 9.963, 24.968], [3.994, 5.737, 28.965], [3.985, 7.103, 30.983], [5.994, 8.464, 30.893], [5.993, 9.965, 28.965]]}, "run_times": ["r²SCAN+rVV10 relaxation of a strained layer in VASP, 2 runs (4 to 32 atoms): 47 to 371 s each on 16 vCPUs (AMD EPYC).", "r²SCAN and HSE06 levels of a strained layer in VASP, 2 runs (4 to 32 atoms): 163 to 900 s each on 16 vCPUs (AMD EPYC).", "r²SCAN levels of a strained layer, without and with spin–orbit coupling, in VASP, 2 runs (4 to 32 atoms): 51 to 442 s each on 16 vCPUs (AMD EPYC, Intel Xeon).", "r²SCAN relaxation of the superlattice in VASP (128 atoms): 1,727 s on 60 vCPUs (Intel Xeon)."]}